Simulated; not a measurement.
{"formula": "Y2Nb4Ga3C3", "space_group": "C2/c", "property": "Bader charges", "method": {"name": "r²SCAN, with Bader's analysis of the density", "program": "our DFT code", "known_error": "In our tests on over 100 crystals, our DFT code's and VASP's mean charges of an element differed by 0.01 e in the median, and by about 0.3 e at most, in perchlorates, where our DFT code's match a calculation with all the electrons."}, "notes": ["Sites are numbered by element in the order of the structure's list, and are given only where an element's atoms differ by 0.05 e or more.", "A Bader charge is not an oxidation state: in a salt it's usually smaller, and in an alloy it also counts how the atoms share the space.", "Our own script averages the atoms' charges, and gives any maximum of the density on a bond between two like atoms of a non-metal or metalloid to those atoms.", "Electrons between the atoms, as in an electride, count as an atom's unless the density has a maximum there."], "caution": "The crystal's structure or ground state is in some doubt; see the notes after the results.", "values": {"mean_charges_e": {"Y": 1.65, "Nb": 1.27, "Ga": -0.9, "C": -1.9}, "charges_of_unlike_sites_e": {"C1": -1.93, "C2": -1.88}, "mean_basin_volumes_Å3": {"Y": 15.1, "Nb": 14.2, "Ga": 21.7, "C": 12.8}}, "structure": {"cell": {"a": 9.767, "b": 5.623, "c": 14.291, "beta": 103.64}, "sites": [["Y", "8f", 0.04, 0.0801, 0.8849], ["Nb", "8f", 0.1115, 0.4047, 0.0806], ["Nb", "8f", 0.2283, 0.4222, 0.4195], ["Ga", "4e", 0, 0.4329, 0.25], ["Ga", "8f", 0.243, 0.156, 0.2524], ["C", "4c", 0.25, 0.25, 0], ["C", "8f", 0.0868, 0.2605, 0.4999]], "relaxed_in": "r²SCAN", "starting_structure": "a calculated one from the Open Quantum Materials Database"}, "ground_state": {"method": "r²SCAN", "program": "our DFT code", "energy_above_hull_meV_per_atom": 34, "magnetic_order": "ferromagnetic", "kind_of_order_is_decided_in_this_method": false}, "notes_on_the_results": {"notes": ["The remaining notes are on the crystal's structure and ground state.", "The magnetic order is undecided, since the lowest states are too close to rank with confidence. DFT often gives a metal weak moments that the real one lacks, so this one's may not be real."]}, "run_times": {"this_property": ["Our DFT code, r²SCAN single point with Bader charges (24 atoms, 243 k-points, spin-polarised): 2.1 min on 16 vCPUs (Intel Xeon)."]}}